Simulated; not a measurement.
{"formula": "NbOI3", "space_group": "C2", "property": "band gap under pressure", "method": {"name": "r²SCAN+rVV10, from cells of slightly less and more volume with the shape and atoms relaxed, at 0 K", "program": "dft", "known_error": "In our tests of r²SCAN on nine mostly stiff crystals without moments, the gap's dE/d ln V was on average 1.0 eV from the measured one and its dE/dP 7 meV per GPa, though a soft crystal's error per GPa can be many times that."}, "notes": ["Its molecules, chains or layers are only weakly bound to one another, so the modulus, and any slope per GPa, is rough.", "The slopes leave out spin–orbit coupling, which can change them."], "caution": "Some of these results are doubtful; see the notes after them.", "values": {"gap_slope_with_pressure_meV_per_GPa": -16.4, "gap_slope_with_log_volume_eV": 0.26, "least_direct_gap_slope_with_log_volume_eV": 0.17, "hydrostatic_bulk_modulus_GPa": 15.8}, "structure": {"cell": {"a": 14.592, "b": 3.929, "c": 12.611, "beta": 120.01}, "sites": [["Nb", "4c", 0.1238, 0, 0.1963], ["O", "4c", 0.1176, 0.5421, 0.1869], ["I", "4c", 0.1048, 0.0567, 0.9548], ["I", "4c", 0.1082, 0.0491, 0.3974], ["I", "4c", 0.1671, 0.5501, 0.7093]], "relaxed_in": "r²SCAN+rVV10", "starting_structure": "a calculated one from the Materials Project"}, "ground_state": {"method": "r²SCAN+rVV10", "program": "dft", "energy_above_hull_meV_per_atom": 1, "band_gap_eV": 1.0, "band_gap_with_spin_orbit_eV": 0.94, "magnetic_order": "none"}, "notes_on_the_results": {"notes": ["With 2% less and more volume (steps of 0.02 in ln V), and the shape and atoms relaxed, the pressure changes by +0.35 and −0.29 GPa, which is a bulk modulus of 15.8 GPa. Each 1% of volume changes a by 0.56%, b by 0.14% and c by 0.41%, and the angles too.", "The r²SCAN+rVV10 gap changes by −4 meV when squeezed and by +6 meV when stretched, so dE/d ln V is 0.26 eV and dE/dP is −16.4 meV per GPa.", "The least direct gap changes by −3 meV when squeezed and by +4 meV when stretched, so its dE/d ln V is 0.17 eV and its dE/dP is −10.9 meV per GPa.", "A slope of under 1 eV in the volume is within the method's error, so even its sign is unsure.", "The remaining notes are on the crystal's structure and ground state.", "At its size, the gap in r²SCAN+rVV10 is typically 20 to 40% too narrow, by our tests, and can be under half the real one."]}, "run_times": {"this_property": ["r²SCAN+rVV10 relaxation in a fixed cell, 7 runs (10 atoms, 135 k-points): from 13 s (1 step) to 56 s (7 steps) on 16 vCPUs (AMD EPYC), summing to 4.3 min.", "r²SCAN+rVV10 single point with band energies, 3 runs (10 atoms): from 11 s (108 k-points, bands at 40 k-points) to 15 s (108 k-points, bands at 63 k-points) on 16 vCPUs (AMD EPYC), summing to 37 s.", "Together these used 79 vCPU-minutes."]}}